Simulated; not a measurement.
{"material": "amorphous Ga₇₄Al₂₆ oxide", "nominal_atomic_percent": {"Al": 10.4, "Ga": 29.6, "O": 60.0}, "how_its_cells_were_made": "The learned potential PET-MAD-S 1.6 cooled 6 melts of about 100 atoms (starting temperature 3100 to 3400 K) at 67 to 75 K/ps, with its pressure corrected to DFT's, to 45% of their starting temperature, and then to 300 K in a few ps. VASP, in r²SCAN+rVV10 without spin, then relaxed each glass's atoms and volume at 0 K. Springs kept the hot anions from pairing. So fast a quench leaves more disorder than a real glass has, and the composition may really crystallise or unmix.", "cell": "Number 4 of 6. One cell's values scatter about the glass's.", "atoms_in_the_cell": {"Al": 11, "Ga": 29, "O": 60}, "structure": {"method": "A learned potential's quench, last relaxed in r²SCAN+rVV10 by our DFT code.", "cubic_cell_side_angstrom": 10.399, "positions_angstrom": {"Al": [[5.77, 5.89, 10.3], [5.04, 9.37, 3.15], [6.97, 8.23, 8.1], [9.33, 1.79, 4.27], [10.37, 8.17, 7.53], [9.93, 2.13, 7.16], [9.1, 10.27, 9.28], [6.14, 0.4, 9.55], [2.42, 2.76, 8.7], [10.26, 7.45, 2.22], [5.29, 3.04, 0.14]], "Ga": [[10.04, 3.99, 9.79], [1.59, 0.52, 6.26], [4.25, 1.87, 6.07], [4.11, 6.85, 4.59], [8.74, 6.96, 9.77], [1.37, 8.78, 10.32], [1.51, 6.77, 5.92], [1.99, 9.18, 3.65], [0.72, 1.4, 1.04], [5.17, 5.53, 7.24], [3.55, 0.38, 1.39], [10.12, 4.12, 2.46], [5.45, 5.01, 2.84], [3.04, 6.68, 1.45], [2.46, 5.99, 8.94], [9.53, 8.92, 4.81], [7.33, 7.49, 2.21], [7.16, 6.95, 5.3], [1.84, 2.2, 3.67], [5.04, 9.49, 6.44], [8.17, 1.92, 1.23], [7.13, 3.23, 8.25], [7.31, 3.88, 5.29], [9.81, 5.43, 4.82], [7.6, 0.67, 6.44], [6.14, 1.74, 3.61], [2.55, 4.13, 6.27], [2.71, 3.63, 1.13], [4.39, 8.48, 9.81]], "O": [[2.12, 0.42, 4.41], [4.63, 10.25, 10.38], [4.9, 8.65, 4.77], [3.08, 2.87, 4.92], [10.01, 5.93, 3.01], [1.84, 4.39, 8.13], [9.41, 0.87, 0.31], [3.74, 5.98, 2.98], [1.38, 7.58, 1.36], [6.93, 9.37, 6.6], [0.53, 9.42, 6.37], [6.22, 7.02, 6.87], [5.25, 8.96, 8.28], [8.08, 7.83, 3.99], [6.91, 6.97, 9.51], [1.53, 3.92, 2.63], [9.07, 0.67, 7.73], [6.29, 8.9, 2.13], [4.42, 5.81, 8.87], [1.32, 7.0, 7.7], [8.24, 2.42, 5.98], [2.63, 1.86, 1.94], [3.67, 2.62, 9.99], [0.32, 1.95, 5.53], [10.08, 5.77, 9.88], [1.82, 10.4, 0.56], [8.75, 0.16, 4.92], [5.82, 6.12, 4.34], [6.43, 1.5, 8.15], [6.65, 5.83, 1.62], [0.14, 1.65, 2.82], [8.89, 7.71, 1.13], [8.73, 7.72, 8.0], [9.07, 3.3, 8.35], [6.12, 3.56, 3.9], [4.66, 7.16, 0.65], [5.84, 1.17, 5.4], [7.47, 9.64, 9.43], [3.39, 9.1, 2.42], [4.66, 3.91, 1.53], [10.07, 7.27, 5.65], [2.47, 5.32, 0.33], [6.34, 4.18, 9.7], [3.71, 3.02, 7.36], [6.24, 4.08, 6.86], [3.65, 5.74, 6.12], [9.09, 3.55, 1.01], [6.49, 1.73, 0.41], [2.71, 7.92, 9.48], [3.55, 0.23, 6.66], [8.19, 5.44, 5.64], [4.89, 0.71, 2.83], [7.86, 1.62, 3.0], [1.26, 1.68, 7.81], [0.21, 8.83, 3.28], [2.44, 7.73, 4.71], [10.39, 9.05, 9.2], [1.11, 2.88, 10.26], [1.11, 5.03, 5.46], [9.25, 3.68, 4.03]]}}, "density": {"method": "The volume that VASP's r²SCAN+rVV10 gave after the learned potential's quench.", "known_error": "It was 4% from the measured density (root mean square) in 45 oxide glasses and dense films.", "g_per_cm3": 4.84}, "thermal_conductivity": {"method": "Calculated by the harmonic theory of Allen and Feldman, in r²SCAN+rVV10 without spin, by our plane-wave PAW DFT code. That relaxed the cell's atoms again at its volume, to 0.003 eV/Å, and found its force constants by perturbation theory, at 500 eV and Γ. They were interpolated to 4×4×4 wavevectors, with the long-ranged forces of the Born charges. A mode's diffusivity sums its couplings to the others by the heat flux, and we gave that sum's delta function a Gaussian's standard deviation of 1.2 meV, which is four spacings of the lower half of the modes. The modes have Bose–Einstein statistics, and the structure is frozen at every temperature. Anharmonicity, the long free paths of sound waves, any electrons' heat and a film's interfaces are left out.", "known_error": "It usually reads low, and it failed its check on films. For about 55 bulk oxide glasses at room temperature, it gave a median 0.8 of the measured value, and 0.65 to 1.1 for eight in ten. About a quarter of those were measured as diffusivities, which we multiplied by our own heat capacities. For 19 oxide and nitride films the median was 0.8 too, but that range was 0.5 to 1.6, and it predicted the changes between one laboratory's films no better than assuming none. In–Zn and In–Ga–Zn oxides read 0.45 to 0.75, and no oxide of Hf or Zr could be checked. Other temperatures are nearly unchecked, and the cold values can be much lower still, as Si₃N₄'s was at 100 K.", "at_300_k_w_per_m_k": 0.966, "along_x_y_and_z_at_300_k_w_per_m_k": [0.999, 0.934, 0.965], "by_temperature_w_per_m_k": {"100 K": 0.478, "150 K": 0.669, "200 K": 0.803, "250 K": 0.898, "300 K": 0.966, "400 K": 1.05, "500 K": 1.1, "600 K": 1.13}}, "dielectric_response": {"method": "Perturbation theory in r²SCAN+rVV10 by our DFT code, on a shifted 2×2×2 mesh, with the ions' part from the harmonic modes at Γ. One soft mode can dominate that part in a cell.", "known_error": "These weren't themselves checked against measurements. In 356 oxide cells both constants were a median 2% above those of a method in VASP, whose static constant erred by about 25% against measured oxides. That one was 1.6 to 1.8 times too high for five of nine films with much La or Zr, and only 0.4 to 0.6 of the four highest measured constants, those of Nb₂O₅, SrTa₂O₆, LaLuO₃ and a bismuth borate.", "electronic_dielectric_constant": 3.4, "static_dielectric_constant": 10.5, "mean_born_charges_e": {"Al": 2.87, "Ga": 2.95, "O": -1.95}}, "run_times": ["r²SCAN+rVV10 relaxation, perturbation theory with a field and Allen–Feldman sums in our DFT code (100 atoms): 489 s on 16 vCPUs (AMD EPYC)."]}